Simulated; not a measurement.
{"formula": "ScTaO4", "space_group": "C2/c", "property": "Seebeck coefficient against doping and temperature", "of": {"carriers": "holes"}, "method": {"name": "Boltzmann equation at a constant relaxation time, on r²SCAN's bands with spin–orbit coupling", "program": "The DFT code and BoltzTraP2 26.3.1", "known_error": "In our only tests with gaps over 1 eV in r²SCAN, on three oxides and TiCoSb, whose gaps reach 2.2 eV, it fell short of all 14 measured coefficients, typically by a third."}, "notes": ["BoltzTraP2 interpolated the bands from 395 k-points that symmetry leaves distinct, and misses further points near the edges by about 1 meV.", "Each mass is that of one parabolic band with as many holes and the same conductivity or Seebeck coefficient.", "The values without an axis are for grains of all orientations side by side. In so low a symmetry the axes are the conductivity's principal ones, which are found anew at each doping and temperature.", "While one sign of carrier conducts, the coefficient depends on how the relaxation time changes with energy, and not on its length. The second set of values has scattering in proportion to the density of states, which in doped crystals missed measurements by more, nearly always falling short, and sometimes had the wrong sign.", "Doping only moves the Fermi level in the static crystal's bands, which is crude at 10²¹ per cm³. Phonon drag and polarons are left out, and whether the crystal can be so doped or so heated isn't calculated.", "The remaining notes are on the crystal's structure and ground state.", "In a wide-gap oxide of Ti, V, Nb, Ta, Mo or W, the gap in r²SCAN is typically 0 to 15% below the measured edge of absorption, by our tests."], "caution": "Some of these results are doubtful; see the notes after them.", "values": {"net_doping_per_cm3": [1e+18, 1e+19, 1e+20, 1e+21], "seebeck_coefficient_microvolt_per_K": {"300 K": [693, 495, 298, 116], "600 K": [769, 571, 373, 181], "900 K": [817, 619, 421, 227]}, "seebeck_coefficient_with_scattering_by_density_of_states_microvolt_per_K": {"300 K": [656, 458, 263, 91], "600 K": [728, 530, 332, 139], "900 K": [770, 571, 373, 176]}, "seebeck_coefficient_by_axis_microvolt_per_K": {"best conducting": {"300 K": [679, 480, 283, 98], "600 K": [748, 549, 351, 160], "900 K": [797, 598, 401, 208]}, "second": {"300 K": [724, 525, 329, 138], "600 K": [785, 587, 388, 188], "900 K": [819, 621, 422, 223]}, "third": {"300 K": [702, 503, 307, 137], "600 K": [817, 618, 422, 236], "900 K": [872, 674, 476, 282]}}, "conductivity_over_relaxation_time_1e18_per_ohm_m_s": {"300 K": [0.01, 0.1, 1.0, 9.3], "600 K": [0.0086, 0.086, 0.85, 7.9], "900 K": [0.0069, 0.069, 0.69, 6.5]}, "conductivity_over_relaxation_time_by_axis_1e18_per_ohm_m_s": {"best conducting": {"300 K": [0.019, 0.19, 1.9, 16], "600 K": [0.014, 0.14, 1.4, 12], "900 K": [0.01, 0.1, 1.0, 9.0]}, "second": {"300 K": [0.0083, 0.083, 0.84, 9.4], "600 K": [0.0085, 0.085, 0.85, 8.4], "900 K": [0.0072, 0.072, 0.71, 6.8]}, "third": {"300 K": [0.0032, 0.032, 0.32, 3.1], "600 K": [0.0034, 0.034, 0.34, 3.5], "900 K": [0.0035, 0.035, 0.35, 3.6]}}, "fermi_level_below_the_valence_band_top_eV": {"300 K": [-0.15, -0.09, -0.03, 0.06], "600 K": [-0.35, -0.23, -0.11, 0.03], "900 K": [-0.58, -0.4, -0.22, -0.03]}, "conductivity_mass_in_electron_masses": {"300 K": [2.8, 2.8, 2.8, 3.0], "600 K": [3.3, 3.3, 3.3, 3.5], "900 K": [4.1, 4.1, 4.1, 4.4]}, "seebeck_mass_in_electron_masses": {"300 K": [4.7, 4.7, 4.7, 4.3], "600 K": [4.2, 4.2, 4.2, 4.1], "900 K": [4.1, 4.1, 4.1, 4.0]}, "highest_power_factor_over_relaxation_time_1e10_W_per_m_K2_s": {"300 K": 14, "600 K": 26, "900 K": 33}, "doping_at_that_power_factor_per_cm3": {"300 K": 5e+20, "600 K": 1e+21, "900 K": 1e+21}, "seebeck_coefficient_at_that_power_factor_microvolt_per_K": {"300 K": 161, "600 K": 181, "900 K": 227}, "gap_of_these_bands_eV": 4.26}, "structure": {"cell": {"a": 6.764, "b": 10.605, "c": 4.931, "beta": 131.73}, "sites": [["Sc", "4e", 0, 0.1337, 0.25], ["Ta", "4e", 0, 0.6047, 0.25], ["O", "8f", 0.1758, 0.2876, 0.67], ["O", "8f", 0.2486, 0.4665, 0.2367]], "relaxed_in": "r²SCAN", "starting_structure": "a calculated one from the Alexandria database"}, "ground_state": {"method": "r²SCAN", "program": "dft", "energy_above_hull_meV_per_atom": 52, "magnetic_order": "none"}, "notes_on_the_results": {"notes": ["The bands have a gap of 4.26 eV, against a gap of 4.27 eV without spin–orbit coupling.", "Within 0.3 eV of their top, the valence bands have maxima at Γ (one valley), at a point near k = (0.31, 0, −0.38) (2 valleys, 0.20 eV lower), at the zone-boundary point k = (0, 1, 0) (one valley, 0.26 eV lower) and at a point near k = (0.06, 0.15, 0.06) (2 valleys, 0.28 eV lower). Here k is in the reciprocal axes of the conventional cell. Valleys with a barrier of under 15 meV between them count as one.", "The highest power factor is sought among the dopings of 10¹⁷ to 10²¹ per cm³ that give the coefficient the carriers' own sign, and leave the Fermi level within 0.5 eV of the gap. At 600 and 900 K it is still rising at one of those limits.", "The remaining notes are on the crystal's structure and ground state.", "The crystal lies 52 meV per atom above another structure of this formula, one from the Materials Project in space group P2/c."]}, "run_times": {"this_property": ["r²SCAN+SOC single point with band energies, 3 runs (12 atoms, 75 k-points): from 15 s (bands at 46 k-points) to 39 s (bands at 297 k-points) on 16 vCPUs (Intel Xeon), summing to 77 s.", "BoltzTraP2, band interpolation and Boltzmann transport (12 atoms, 13 bands, 395 irreducible k-points): 13 s on 4 vCPUs (Intel Xeon).", "BoltzTraP2, band interpolation and search for valleys (12 atoms, 13 bands, 395 irreducible k-points): 6 s on 4 vCPUs (Intel Xeon).", "Together these used 22 vCPU-minutes."]}}